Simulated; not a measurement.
{"film": "amorphous GeS₂", "guest": "Ir", "charge": "0", "method": "Plane-wave PAW DFT in our DFT code, at Γ, in fixed periodic cells with one added atom of the guest. Many starts were proposed by a learned potential, and r²SCAN found every structure here, with a cutoff of 330 eV, coarse grids and a held total spin. Energies are single points at those structures, with a free spin and the program's search for lower electronic states, in r²SCAN, r²SCAN+rVV10 and PBEsol at 570 eV, and in HSE06 and DD-PBE0 at 510 eV. (The cutoffs are smooth, and the program's warnings quote their upper ends, 10% higher.) Another method may prefer another site, spin or path than r²SCAN's. DD-PBE0 is PBE0 with 1/ε∞ of exact exchange, here 0.23. A full shell with a wide gap was tested for a magnetic state only in r²SCAN. There is no spin–orbit coupling, and no thermal or zero-point term. A cell's highest filled and lowest empty Kohn–Sham levels are given where they lie at the guest, shifted for its images, which can put them outside the gap.", "cells": "The film is modelled by 6 periodic cells, with no surface, which were chosen from 10 for a low energy and a wide gap. First a learned NEP potential quenched them from the melt at a median rate of about 0.5 K/ps under 0.3 GPa, and the learned PET-MAD-S 1.6 annealed those. r²SCAN, in an earlier build of our DFT code, then aged each by keeping whichever of over 100 local disturbances lowered it, and r²SCAN+rVV10 relaxed it to zero stress. This record uses 2 of them. ", "check_against_measurements": "This film and charge haven't been checked. In the method's main check, which it missed, singly charged ions' barriers in SiO₂ and As₂Se₃ were about a quarter too low. Six looser comparisons were from 56% too low to 31% too high, and four disputed or doubtful measurements were missed by factors of 2 to 9.", "known_errors": "Cells' barriers scatter by a median 21% of their mean. A missed chain leaves a barrier too high, and a missed site too low. Searched twice as hard from another seed, 11 barriers under 2.8 eV moved by a mean of 7% (37% at worst). Higher ones are usually too high: 11 moved by a mean of 12% (39% at worst), mostly downwards. The RPA, at r²SCAN's structures, differed from 113 full shells' barriers by a mean of 4%, and VASP's r²SCAN from 14 barriers by 1%. In cells four times as large, 9 barriers at charge +1 moved by a mean of 1.4%, and 3 other saddles weren't found again. Real films have rarer and deeper traps, and other defects, than a few small cells do.", "film_alone": {"atoms_in_a_cell": {"Ge": 34, "S": 68}, "density_g_per_cm3": 2.77, "r²SCAN_permittivity_at_Γ_as_a_median_of_three_cells": {"static": 6.29, "optical": 4.33}, "flaws_summed_over_these_cells": {"Ge with 2 bonds": 3, "Ge with 3 bonds": 2}}, "definitions": "A cell's barrier is the highest top on the lowest chain of hops found that takes the guest from its lowest site to a site at least 10 Å away, and counts from the lowest site. The search, in r²SCAN, pulled the guest from the low sites in many directions, ran elastic bands between some of them, converged the saddles that mattered, and relaxed to both sides of each. The other methods were run only at the first site and r²SCAN's one or two highest tops, so they can miss their own highest. It's that atom's own barrier, with no field and no other defect. The charge is the whole cell's, and the barrier has no correction for its images. The film's strain energy is that of its atoms as they stand, with the guest taken away, over the untouched film. Its lasting change compares the last site with the first, each emptied and relaxed. Two of the film's atoms count as bonded up to 0.33 Å over their covalent radii's sum, unless both are Si, Ge, B or P and they share two or more N, O or C neighbours. A bond is listed as broken or made only if their distance also changes by over 0.5 Å, and a metal's contacts with metals, Si or Ge aren't listed.", "this_charge's_mean_energy_over_the_stablest_at_mid-gap_eV": {"r²SCAN": 0.23, "HSE06": 0.21}, "mean_barrier_eV": {"r²SCAN": 2.36, "r²SCAN+rVV10": 2.35, "PBEsol": 2.29, "HSE06": 2.43, "DD-PBE0": 2.42}, "methods_spread_percent_of_r²SCAN's": 6, "methods_agree_on_the_cells'_order": true, "rates": {"about": "log₁₀ of the rate a second of such a move, from each method's mean barrier, with an assumed prefactor of 10¹³ a second, no field, and the film and the charge unchanged. An error of 0.2 eV is 1.5 powers of ten at 400 °C.", "100 °C": {"r²SCAN": -18.9, "r²SCAN+rVV10": -18.7, "PBEsol": -17.9, "HSE06": -19.8, "DD-PBE0": -19.7, "r²SCAN's_slowest_and_fastest_cells": [-22.7, -15.2]}, "400 °C": {"r²SCAN": -4.7, "r²SCAN+rVV10": -4.6, "PBEsol": -4.1, "HSE06": -5.2, "DD-PBE0": -5.1, "r²SCAN's_slowest_and_fastest_cells": [-6.8, -2.6]}}, "by_cell": {"cell 1": {"search": "19 paths that a learned potential proposed, 588 pulls (233 of them drawing together atoms of the film that had lost a bond) and 20 bands met 493 sites and 85 converged saddles, in 33,088 force calls, of which the last 4,238 gained little or nothing. It had gone on from a lower site that was found after it first ended.", "barrier_eV": {"r²SCAN": 2.64, "r²SCAN+rVV10": 2.62, "PBEsol": 2.51, "HSE06": 2.65, "DD-PBE0": 2.65}, "r²SCAN": {"lowest_site": {"film's_bonds_changed": {"broken": {"Ge–S": 4}, "made": {"Ge–S": 4}}, "neighbours_Å": "S 2.33, Ge 2.39, S 2.40, S 2.47, Ge 2.47, S 2.48", "guest's_Bader_charge_e": 0.13, "cell's_moment_μB": 1.0, "guest's_Hirshfeld_moment_μB": 0.08, "highest_filled_level": {"share_on_the_guest": 0.09}, "lowest_empty_level": {"share_on_the_guest": 0.07}, "film's_strain_energy_eV": 3.92, "atoms_within_3.6_Å_of_the_guest_xyz": "S -0.80 -1.80 1.24; Ge 2.08 -1.12 -0.32; S 0.81 1.54 -1.65; S -1.19 -0.98 -1.93; Ge 1.16 1.14 1.86; S -1.87 1.45 0.73"}, "highest_top": {"distance_from_the_lowest_site_Å": 9.6, "film's_bonds_changed_since_then": {"broken": {"Ge–S": 4}, "made": {"Ge–Ge": 1, "Ge–S": 2}}, "neighbours_Å": "Ge 2.33, S 2.33, S 2.33, S 2.46, S 2.73", "guest's_Bader_charge_e": 0.14, "cell's_moment_μB": 1.0, "guest's_Hirshfeld_moment_μB": 0.62, "highest_filled_level": {"share_on_the_guest": 0.42}, "lowest_empty_level": {"share_on_the_guest": 0.4}, "film's_strain_energy_eV": 2.01, "atoms_within_3.6_Å_of_the_guest_xyz": "Ge -0.54 1.82 -1.35; S -0.21 -1.43 -1.83; S -2.09 0.64 0.83; S 0.77 -1.80 1.49; S 1.79 1.84 -0.92; S 0.66 1.32 3.01; Ge -3.35 -1.01 0.22; Ge 0.09 -0.78 3.44"}, "hops": [{"top_eV": 1.39, "neighbours_at_the_top_Å": "S 2.32, Ge 2.33, S 2.33, Ge 2.36, S 2.65", "next_site_eV": 0.67, "neighbours_there_Å": "S 2.31, S 2.31, Ge 2.42, Ge 2.43, Ge 2.44", "guest_moves_Å": 2.1, "film's_largest_move_Å": 1.2, "lesser_sites_passed": 2}, {"top_eV": 2.36, "neighbours_at_the_top_Å": "S 2.27, S 2.34, S 2.42, S 2.62, Ge 2.62, Ge 2.74", "next_site_eV": 1.63, "neighbours_there_Å": "S 2.30, S 2.36, S 2.39, S 2.46, Ge 2.52, S 2.67", "guest_moves_Å": 3.1, "film's_largest_move_Å": 1.2, "lesser_sites_passed": 3}, {"top_eV": 2.36, "neighbours_at_the_top_Å": "S 2.22, S 2.31, S 2.35, Ge 2.61, S 2.64", "next_site_eV": 1.0, "neighbours_there_Å": "S 2.29, Ge 2.36, Ge 2.43, S 2.47, S 2.48, S 2.51", "guest_moves_Å": 1.5, "film's_largest_move_Å": 1.7, "lesser_sites_passed": 3}, {"top_eV": 2.57, "neighbours_at_the_top_Å": "S 2.30, S 2.32, Ge 2.37, S 2.43, Ge 3.16", "next_site_eV": 1.67, "neighbours_there_Å": "S 2.35, S 2.36, Ge 2.36, S 2.41, S 2.52", "guest_moves_Å": 2.5, "film's_largest_move_Å": 0.7, "lesser_sites_passed": 2}, {"top_eV": 2.3, "neighbours_at_the_top_Å": "S 2.35, S 2.36, Ge 2.37, S 2.48, Ge 2.98", "next_site_eV": 1.49, "neighbours_there_Å": "S 2.35, S 2.37, Ge 2.39, Ge 2.44, S 2.45", "guest_moves_Å": 0.3, "film's_largest_move_Å": 1.9}, {"top_eV": 2.64, "neighbours_at_the_top_Å": "Ge 2.33, S 2.33, S 2.33, S 2.46, S 2.73", "next_site_eV": 1.94, "neighbours_there_Å": "S 2.20, S 2.28, Ge 2.34, S 2.45", "guest_moves_Å": 2.9, "film's_largest_move_Å": 2.4, "lesser_sites_passed": 4}], "film's_bonds_changed_at_the_end": {"broken": {"Ge–S": 4}, "made": {"Ge–Ge": 1, "Ge–S": 3}}, "lasting_change_in_the_film_eV": -0.34}}, "cell 2": {"search": "12 paths that a learned potential proposed, 600 pulls (201 of them drawing together atoms of the film that had lost a bond) and 22 bands met 470 sites and 70 converged saddles, in 32,513 force calls, of which the last 2,723 gained little or nothing.", "barrier_eV": {"r²SCAN": 2.09, "r²SCAN+rVV10": 2.09, "PBEsol": 2.07, "HSE06": 2.2, "DD-PBE0": 2.19}, "r²SCAN": {"lowest_site": {"film's_bonds_changed": {"broken": {"Ge–S": 2}, "made": {"Ge–S": 1}}, "neighbours_Å": "S 2.29, Ge 2.37, S 2.38, Ge 2.43, Ge 2.47, S 2.50", "guest's_Bader_charge_e": -0.07, "cell's_moment_μB": 1.0, "guest's_Hirshfeld_moment_μB": 0.31, "lowest_empty_level": {"share_on_the_guest": 0.27}, "film's_strain_energy_eV": 3.36, "atoms_within_3.6_Å_of_the_guest_xyz": "S 0.45 -1.30 1.83; Ge 0.19 -1.49 -1.83; S -0.44 1.91 1.34; Ge -1.73 -1.28 1.14; Ge 2.35 0.70 -0.23; S -0.46 0.66 -2.37"}, "highest_top": {"distance_from_the_lowest_site_Å": 4.6, "film's_bonds_changed_since_then": {"broken": {"Ge–S": 1}, "made": {"Ge–S": 2}}, "neighbours_Å": "S 2.19, S 2.21, S 2.24", "guest's_Bader_charge_e": 0.25, "cell's_moment_μB": 1.0, "guest's_Hirshfeld_moment_μB": 0.01, "film's_strain_energy_eV": 1.53, "atoms_within_3.6_Å_of_the_guest_xyz": "S -1.34 -0.43 1.67; S -1.61 -0.77 -1.30; S 2.04 0.94 0.05; Ge -3.25 -1.04 0.36; Ge -2.15 1.16 -2.41"}, "hops": [{"top_eV": 1.76, "neighbours_at_the_top_Å": "S 2.24, Ge 2.33, S 2.40, Ge 2.45, S 2.49, Ge 2.85", "next_site_eV": 0.98, "neighbours_there_Å": "S 2.16, S 2.26, Ge 2.36, Ge 2.46", "guest_moves_Å": 1.8, "film's_largest_move_Å": 2.2, "lesser_sites_passed": 3}, {"top_eV": 1.59, "neighbours_at_the_top_Å": "S 2.19, S 2.31, Ge 2.37, Ge 2.52", "next_site_eV": 0.71, "neighbours_there_Å": "S 2.28, Ge 2.39, Ge 2.40, S 2.41, S 2.50", "guest_moves_Å": 0.7, "film's_largest_move_Å": 1.6}, {"top_eV": 1.47, "neighbours_at_the_top_Å": "S 2.26, S 2.26, Ge 2.36, S 2.47", "next_site_eV": 0.76, "neighbours_there_Å": "S 2.36, Ge 2.37, S 2.40, S 2.49, S 2.60", "guest_moves_Å": 0.8, "film's_largest_move_Å": 0.6, "lesser_sites_passed": 2}, {"top_eV": 2.09, "neighbours_at_the_top_Å": "S 2.19, S 2.21, S 2.24", "next_site_eV": 1.13, "neighbours_there_Å": "S 2.33, S 2.39, S 2.39, Ge 2.42, S 2.50, S 2.55", "guest_moves_Å": 5.5, "film's_largest_move_Å": 1.4, "lesser_sites_passed": 6}, {"top_eV": 1.9, "neighbours_at_the_top_Å": "S 2.25, Ge 2.30, S 2.37, S 2.46, Ge 2.90", "next_site_eV": 1.12, "neighbours_there_Å": "Ge 2.33, S 2.33, S 2.35, S 2.52, S 2.71", "guest_moves_Å": 2.1, "film's_largest_move_Å": 1.3, "lesser_sites_passed": 4}, {"top_eV": 2.05, "neighbours_at_the_top_Å": "S 2.23, S 2.38, Ge 2.43", "next_site_eV": 1.61, "neighbours_there_Å": "S 2.28, S 2.29, S 2.52, Ge 2.53", "guest_moves_Å": 1.7, "film's_largest_move_Å": 1.1, "lesser_sites_passed": 1}], "film's_bonds_changed_at_the_end": {"broken": {"Ge–S": 2}, "made": {"Ge–S": 3}}, "lasting_change_in_the_film_eV": -0.45}}}, "doubts": ["Some of these results are doubtful; see the notes after them."], "notes_on_the_results": {"doubts": ["At the lowest site in cell 1, the guest binds to or undoes a flaw of the cell's own (Ge with 2 bonds), which may hold some of the charge, and may be rarer in a real film.", "In cell 1 the guest leaves the film damaged, so a lower way probably exists, which may be a collective one.", "At the highest top in cell 2, in PBEsol, a hole lies in the film, or in a new bond between its anions.", "At the highest top in cell 2, in r²SCAN, r²SCAN+rVV10, HSE06 and DD-PBE0, much of the spin lies in the film, away from the guest.", "At the lowest site in cell 2, the guest binds to or undoes a flaw of the cell's own (Ge with 3 bonds), which may hold some of the charge, and may be rarer in a real film."]}, "run_times": ["further relaxations at one charge, in r²SCAN at the searches' cutoff, in our DFT code, 2 runs (103 atoms): 226 to 230 s each on one H100.", "a stretch of the search for hops, in r²SCAN at the searches' cutoff, in our DFT code, 8 runs (103 atoms): 460 to 4,230 s each on one H100.", "searches for saddles and their ends with a learned potential, and not DFT, 6 runs (103 atoms): 623 to 855 s each on one shared H100.", "saddles from proposed paths, in r²SCAN at the searches' cutoff, in our DFT code, 3 runs (103 atoms): 607 to 979 s each on one H100.", "bands that could complete a lower chain, in r²SCAN at the searches' cutoff, in our DFT code, 2 runs (103 atoms): 141 to 190 s each on one H100.", "relaxations of the film with the guest taken out, in r²SCAN at the searches' cutoff, in our DFT code, 3 runs (102 atoms): 292 to 702 s each on 4 vCPUs (AMD EPYC 9755).", "single points in r²SCAN, with the search for lower states, in our DFT code, 9 runs (102 to 103 atoms): 182 to 1,705 s each on 8 vCPUs (AMD EPYC 9755).", "single points in r²SCAN, then r²SCAN+rVV10, then PBEsol, with the search for lower states, in our DFT code, 6 runs (103 atoms): 394 to 626 s each on 8 vCPUs (AMD EPYC 9755).", "single points in HSE06, then DD-PBE0, with the search for lower states, in our DFT code, 6 runs (103 atoms): 32 to 60 s each on one H100."]}